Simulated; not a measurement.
{"formula": "CaAl9ZrO15(BO3)", "space_group": "P6_3/m", "property": "surface energy and band edges", "of": {"face": "(0 0 0 1)", "terminations": ["Ca, with Al3O3 at 0.68 Å beneath it as cut", "Al3O3, with 3 O at 0.11 Å beneath it as cut"]}, "method": {"name": "r²SCAN on a slab", "program": "dft"}, "notes": ["The cut breaks 18.2 Al–O (1.89 to 1.90 Å) and 4.6 Ca–O (2.40 Å) bonds per nm², for the two new faces together.", "The slab's two sides differ, so its energy and stress are their means, and any pair of numbers is in the order of the terminations.", "The slab is bare and stoichiometric. A learned potential (PET-OMat) chose its cut.", "The remaining notes are on the crystal's structure and ground state.", "The gap in r²SCAN is typically 20 to 30% too narrow, by our tests."], "caution": "Some of these results are doubtful; see the notes after them.", "values": {"mean_surface_energy_J_per_m2": null, "ionisation_energy_eV": null, "electron_affinity_eV": null}, "structure": {"cell": {"a": 8.723, "c": 8.463}, "sites": [["Ca", "2b", 0, 0, 0], ["Al", "6h", 0.005, 0.3371, 0.25], ["Al", "12i", 0.0182, 0.3614, 0.5782], ["Zr", "2c", "1/3", "2/3", 0.25], ["B", "2d", "2/3", "1/3", 0.25], ["O", "6h", 0.1098, 0.781, 0.25], ["O", "6h", 0.5525, 0.3987, 0.25], ["O", "12i", 0.1071, 0.8071, 0.5821], ["O", "12i", 0.118, 0.5229, 0.0927]], "relaxed_in": "r²SCAN", "starting_structure": "a calculated one from the Materials Project", "slab": {"atoms": 180, "thickness_A": 25.4, "surface_cell": {"a": 8.72, "b": 8.72, "gamma": 120.0}}}, "ground_state": {"method": "r²SCAN", "program": "dft", "energy_above_hull_meV_per_atom": 0, "magnetic_order": "none"}, "notes_on_the_results": {"notes": ["As cut, the slab has an electric field inside, from a polar cut or from charge that passes between its sides, and it wasn't relaxed. Another termination of this face needn't have one. Such a field tilts a slab's levels, and makes its energy depend on its thickness. So its figures are unreliable, and none is given as a value.", "The remaining notes are on the crystal's structure and ground state.", "The crystal's relaxation began in space group P6_3 with 60 atoms in the primitive cell, and ended within 0.03 Å of the higher symmetry of space group P6_3/m."], "on_the_method": {"known_error": "None applies, since it gives no value."}}, "run_times": {"this_property": ["The learned potential PET-OMat, first guess at the structure, which DFT may not use (60 atoms): 16 s on 4 vCPUs (AMD EPYC).", "The learned potential PET-OMat, screening and relaxations of candidate slabs, 8 runs: from 12 s (at most 128 atoms) to 16 min (at most 200 atoms, 4 faces) on 16 vCPUs (AMD EPYC), summing to 50 min.", "r²SCAN relaxation in a fixed cell, 6 runs (4 k-points, cell with vacuum): from 33 s (120 atoms, 6 steps) to 5.9 min (300 atoms, 11 steps) on 16 vCPUs (AMD EPYC), summing to 17 min.", "r²SCAN single point, 20 runs: from 10 s (60 atoms, 36 k-points) to 8.9 min (180 atoms, 35 k-points, cell with vacuum) on 16 vCPUs (AMD EPYC), summing to 40 min.", "r²SCAN single point, 2 runs (60 atoms): 21 s (3×3×3 k-mesh) and 52 s (28 k-points) on 4 vCPUs (AMD EPYC).", "r²SCAN single point, 2 runs (300 atoms, 25 k-points, cell with vacuum): 11 to 12 min each on 32 vCPUs (AMD EPYC).", "r²SCAN single point with band energies, 4 runs: from 9 s (60 atoms, 3×3×3 k-mesh, bands at 1 k-point) to 11 min (300 atoms, 6 k-points, bands at 14 k-points, cell with vacuum) on 16 vCPUs (AMD EPYC), summing to 22 min.", "HSE06 single point with band energies (60 atoms, 3×3×3 k-mesh, bands at 1 k-point): 44 s on 32 vCPUs (AMD EPYC).", "HSE06 single point, 2 runs (cell with vacuum): 1.9 min (120 atoms, 4 k-points) and 2.8 min (180 atoms, 2 k-points) on 16 vCPUs (AMD EPYC).", "Together these used 48 vCPU-hours.", "These runs were for 7 cuts of its faces together."]}}